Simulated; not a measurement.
{"series": "Wet etching by peracetic acid, as an oxidant, with 3 further water molecules: Si(SiH₃)–H, with H or F on the centre", "what_changes": "the number of F groups on the centre", "about": "These values are gathered from the members' own records, and the series may have further members that aren't given here. A pair of members is compared in the methods that have both. The methods disagree on it if two put it in opposite orders, each by more than any stated margin, and it's otherwise too close to tell if one is within that margin. Signs are counted likewise. A percentage is null where the mean size is within the margin. Agreement between methods doesn't show that they're right.", "quantities": [{"quantity": "the free-energy barrier at 25 °C, in kJ/mol, as the largest rise from the separate reactants, their complex or an intermediate", "methods_and_checks": ["Each cluster is a free molecule, whose name gives the bond that breaks after a dash, or as atoms 1 and 2 of its SMILES, and one step's rate isn't a film's etch rate. The functionals' values are def2-TZVPD single points by PySCF 2.15.1, in SMD water unless another continuum is named, on B3LYP-D4's structures, which a learned potential proposed, and with B3LYP-D4's vibrations. Any CCSD(T) is Psi4 1.11's DLPNO, with MP2's correction to the basis limit and ωB97M-V's solvation. The separate reactants are the cluster alone, and the etchant with its waters, each at 1 mol/L but for water, which is pure. Every method's barrier is along the path whose top is the lowest found by ωB97M-V, though it may start from a minimum beside that path, and every method's highest free energy is on that same path, which needn't be the lowest by the other methods. These calculations missed their check against measurements. ωB97M-V's barriers are 13 kJ/mol (17%) off on average for molecules in water, and order 49 of 53 clearly different pairs rightly, but its differences are about as far off as the measured ones are large. Against films' etch rates it's 27 kJ/mol (30%) off for Si, Ge and their compounds, and 44 (54%) too low for metals' oxides. It orders only 24 of 35 clear pairs of films rightly, and wrongly makes nitride faster than silica in dilute HF, and Ge slower than Si in H₂O₂.", "In our oxidations by peroxides, ωB97M-V is on average 14 kJ/mol (about 12% of the barrier) above CCSD(T) at 100 highest saddles whose O–O is over 1.7 Å, by up to 49, but on average level with it at 292 shorter ones. So a barrier with a long O–O is probably too high, and its choice between two mechanisms with unlike O–O lengths is unreliable.", "The products' complex is the lowest oxidised form that was found, which may lie further steps beyond the last saddle."], "members": [{"member": "SiH₂(SiH₃)–H", "note": "Oxidation in one step. Its record lists a doubt.", "ωB97M-V": 141.8, "PBE0-D3(BJ)": 123.3, "LC-ωPBE-D3(BJ)": 159.8, "CCSD(T)": 139.6, "ωB97M-V in C-PCM": 152.7}, {"member": "SiH(SiH₃)F–H", "note": "Oxidation in several steps.", "ωB97M-V": 85.8, "PBE0-D3(BJ)": 69.5, "r²SCAN-D4": 39.1, "LC-ωPBE-D3(BJ)": 100.1, "ωB97M-V in C-PCM": 95.1}, {"member": "Si(SiH₃)F₂–H", "note": "Oxidation in several steps.", "ωB97M-V": 76.2, "PBE0-D3(BJ)": 57.3, "r²SCAN-D4": 22.6, "LC-ωPBE-D3(BJ)": 92.7, "ωB97M-V in C-PCM": 85.7}]}, {"quantity": "the path's highest free energy above the separate reactants at 25 °C, in kJ/mol", "methods_and_checks": ["Each cluster is a free molecule, whose name gives the bond that breaks after a dash, or as atoms 1 and 2 of its SMILES, and one step's rate isn't a film's etch rate. The functionals' values are def2-TZVPD single points by PySCF 2.15.1, in SMD water unless another continuum is named, on B3LYP-D4's structures, which a learned potential proposed, and with B3LYP-D4's vibrations. Any CCSD(T) is Psi4 1.11's DLPNO, with MP2's correction to the basis limit and ωB97M-V's solvation. The separate reactants are the cluster alone, and the etchant with its waters, each at 1 mol/L but for water, which is pure. Every method's barrier is along the path whose top is the lowest found by ωB97M-V, though it may start from a minimum beside that path, and every method's highest free energy is on that same path, which needn't be the lowest by the other methods. These calculations missed their check against measurements. ωB97M-V's barriers are 13 kJ/mol (17%) off on average for molecules in water, and order 49 of 53 clearly different pairs rightly, but its differences are about as far off as the measured ones are large. Against films' etch rates it's 27 kJ/mol (30%) off for Si, Ge and their compounds, and 44 (54%) too low for metals' oxides. It orders only 24 of 35 clear pairs of films rightly, and wrongly makes nitride faster than silica in dilute HF, and Ge slower than Si in H₂O₂.", "In our oxidations by peroxides, ωB97M-V is on average 14 kJ/mol (about 12% of the barrier) above CCSD(T) at 100 highest saddles whose O–O is over 1.7 Å, by up to 49, but on average level with it at 292 shorter ones. So a barrier with a long O–O is probably too high, and its choice between two mechanisms with unlike O–O lengths is unreliable.", "The products' complex is the lowest oxidised form that was found, which may lie further steps beyond the last saddle."], "members": [{"member": "SiH₂(SiH₃)–H", "ωB97M-V": 141.8, "PBE0-D3(BJ)": 123.3, "LC-ωPBE-D3(BJ)": 159.8, "CCSD(T)": 139.6, "ωB97M-V in C-PCM": 152.7}, {"member": "SiH(SiH₃)F–H", "ωB97M-V": 85.8, "PBE0-D3(BJ)": 69.5, "r²SCAN-D4": 39.1, "LC-ωPBE-D3(BJ)": 100.1, "ωB97M-V in C-PCM": 95.1}, {"member": "Si(SiH₃)F₂–H", "ωB97M-V": 76.2, "PBE0-D3(BJ)": 57.3, "r²SCAN-D4": 22.6, "LC-ωPBE-D3(BJ)": 92.7, "ωB97M-V in C-PCM": 85.7}]}, {"quantity": "the free energy of the whole reaction with the neutral reagent, between separate molecules with no explicit water at 25 °C, in kJ/mol", "methods_and_checks": ["Each cluster is a free molecule, whose name gives the bond that breaks after a dash, or as atoms 1 and 2 of its SMILES, and one step's rate isn't a film's etch rate. The functionals' values are def2-TZVPD single points by PySCF 2.15.1, in SMD water unless another continuum is named, on B3LYP-D4's structures, which a learned potential proposed, and with B3LYP-D4's vibrations. Any CCSD(T) is Psi4 1.11's DLPNO, with MP2's correction to the basis limit and ωB97M-V's solvation. The separate reactants are the cluster alone, and the etchant with its waters, each at 1 mol/L but for water, which is pure.", "Against eight measured equilibria, ωB97M-V's net reactions are 28 kJ/mol (109%) too favourable for the four in which HF replaces a borate's OH, and 6 (47%) off on average for the rest."], "members": [{"member": "SiH₂(SiH₃)–H", "ωB97M-V": -409.5, "PBE0-D3(BJ)": -400.2, "r²SCAN-D4": -394.8, "LC-ωPBE-D3(BJ)": -411.0, "CCSD(T)": -418.4, "ωB97M-V in C-PCM": -405.1}, {"member": "SiH(SiH₃)F–H", "ωB97M-V": -441.8, "PBE0-D3(BJ)": -433.0, "r²SCAN-D4": -429.4, "LC-ωPBE-D3(BJ)": -443.2, "CCSD(T)": -450.4, "ωB97M-V in C-PCM": -437.4}, {"member": "Si(SiH₃)F₂–H", "ωB97M-V": -458.3, "PBE0-D3(BJ)": -449.0, "r²SCAN-D4": -445.9, "LC-ωPBE-D3(BJ)": -459.6, "CCSD(T)": -467.3, "ωB97M-V in C-PCM": -454.2}], "agreement": {"margin": 4.0, "all methods": {"on_each_member's_sign": {"agree": 3, "disagree": 0}, "on_each_pair's_order": {"agree": 3, "disagree": 0}}, "PBE0-D3(BJ) against ωB97M-V": {"on_each_member's_sign": {"agree": 3, "disagree": 0}, "on_each_pair's_order": {"agree": 3, "disagree": 0}, "mean_difference": 9.13, "mean_absolute_difference_as_percent_of_the_mean_size": 2.1, "mean_absolute_difference_in_changes_between_members_as_percent_of_their_mean_size": 1.0}, "r²SCAN-D4 against ωB97M-V": {"on_each_member's_sign": {"agree": 3, "disagree": 0}, "on_each_pair's_order": {"agree": 3, "disagree": 0}, "mean_difference": 13.2, "mean_absolute_difference_as_percent_of_the_mean_size": 3.0, "mean_absolute_difference_in_changes_between_members_as_percent_of_their_mean_size": 4.7}, "LC-ωPBE-D3(BJ) against ωB97M-V": {"on_each_member's_sign": {"agree": 3, "disagree": 0}, "on_each_pair's_order": {"agree": 3, "disagree": 0}, "mean_difference": -1.4, "mean_absolute_difference_as_percent_of_the_mean_size": 0.3, "mean_absolute_difference_in_changes_between_members_as_percent_of_their_mean_size": 0.4}, "CCSD(T) against ωB97M-V": {"on_each_member's_sign": {"agree": 3, "disagree": 0}, "on_each_pair's_order": {"agree": 3, "disagree": 0}, "mean_difference": -8.83, "mean_absolute_difference_as_percent_of_the_mean_size": 2.0, "mean_absolute_difference_in_changes_between_members_as_percent_of_their_mean_size": 0.8}, "ωB97M-V in C-PCM against ωB97M-V": {"on_each_member's_sign": {"agree": 3, "disagree": 0}, "on_each_pair's_order": {"agree": 3, "disagree": 0}, "mean_difference": 4.3, "mean_absolute_difference_as_percent_of_the_mean_size": 1.0, "mean_absolute_difference_in_changes_between_members_as_percent_of_their_mean_size": 0.6}}}]}